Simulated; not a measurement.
{"formula": "AcPdSb", "space_group": "P6_3/mmc", "property": "Bader charges", "method": {"name": "r²SCAN+rVV10, with Bader's analysis of the density", "program": "our DFT code", "known_error": "In our tests on over 100 crystals, our DFT code's and VASP's mean charges of an element differed by 0.01 e in the median, and by about 0.3 e at most, in perchlorates, where our DFT code's match a calculation with all the electrons."}, "notes": ["A Bader charge is not an oxidation state: in a salt it's usually smaller, and in an alloy it also counts how the atoms share the space.", "Our own script averages the atoms' charges, and gives any maximum of the density on a bond between two like atoms of a non-metal or metalloid to those atoms.", "Electrons between the atoms, as in an electride, count as an atom's unless the density has a maximum there.", "The values leave out spin–orbit coupling."], "structure": {"cell": {"a": 4.673, "c": 8.599}, "sites": [["Ac", "2a", 0, 0, 0], ["Pd", "2c", "1/3", "2/3", 0.25], ["Sb", "2d", "1/3", "2/3", 0.75]], "relaxed_in": "r²SCAN+rVV10", "starting_structure": "a calculated one from the Alexandria database"}, "values": {"mean_charges_e": {"Ac": 1.77, "Pd": -0.87, "Sb": -0.9}, "mean_basin_volumes_Å3": {"Ac": 25.7, "Pd": 24.5, "Sb": 31.1}}, "ground_state": {"method": "r²SCAN+rVV10", "program": "our DFT code", "energy_above_hull_meV_per_atom": 0, "magnetic_order": "none"}, "run_times": {"this_property": ["Our DFT code, r²SCAN+rVV10 single point with Bader charges (6 atoms, 726 k-points): 34 s on 4 vCPUs (Intel Xeon)."]}}